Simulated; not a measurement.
{"formula": "Sr2CaGa2", "space_group": "P4/mbm", "property": "relaxed structure and formation energy", "method": {"name": "r²SCAN", "program": "dft", "known_error": "On alloys and other crystals with few anions or none in our tests, it missed measured formation enthalpies by 0.05 eV per atom and volumes by 1.5% on average. Its competing phases and elements may have used any of our builds. Put on one zero, their energies agreed within 0.13 meV per atom in nine of ten, but about one magnetic run in fifty ended in another state."}, "notes": ["The hull is built from a list of measured and predicted phases of these elements, in the same method. Most of those were relaxed by a learned potential and then loosely by DFT, which in a few left the potential's cell as it was.", "The states at the Fermi level are averaged over about 0.1 eV.", "The formation energy is relative to fcc Sr (ferromagnetic in r²SCAN, unlike the real metal; the moments lower that metal by about 8 meV per Sr atom), fcc Ca and α-Ga.", "Our list of phases has no other structure of this formula, so none was compared."], "caution": "Some of these results are doubtful; see the notes after them.", "values": {"formation_energy_eV_per_atom": -0.366, "energy_above_hull_meV_per_atom": 67, "cohesive_energy_eV_per_atom": 2.64, "band_gap_eV": 0.0, "states_at_fermi_level_per_eV_per_atom": 0.89, "unenhanced_sommerfeld_coefficient_mJ_per_K2_per_mol_of_atoms": 2.1, "density_g_per_cm3": 3.6, "volume_Å3_per_atom": 32.73, "magnetic_order": "ferromagnetic", "kind_of_order_is_decided_in_this_method": false, "net_moment_μB_per_formula_unit": 0.23, "dimensions_of_bonding": 3, "is_polar": false, "nearest_neighbours_Å": {"Ga–Ga": 2.5, "Ca–Ga": 3.34, "Sr–Ga": 3.4}, "neighbours": {"Sr": "6 Ga (4 at 3.40 and 2 at 3.50 Å) and 4 Ca at 3.88 Å", "Ca": "4 Ga at 3.34 Å and 8 Sr at 3.88 Å [cuboctahedron]", "Ga": "1 Ga at 2.50 Å, 2 Ca at 3.34 Å and 6 Sr (4 at 3.40 and 2 at 3.50 Å)"}, "lowest_mixture_of_other_formulas": [{"formula": "Sr8Ga7", "space_group": "P2_13", "share_of_atoms": 0.689, "formation_energy_eV_per_atom": -0.481, "structure_is_from": "the Materials Project"}, {"formula": "Ca28Ga11", "space_group": "Imm2", "share_of_atoms": 0.279, "formation_energy_eV_per_atom": -0.362, "structure_is_from": "the Materials Project"}, {"formula": "Sr", "share_of_atoms": 0.033}], "energy_above_that_mixture_meV_per_atom": 67}, "structure": {"cell": {"a": 8.208, "c": 4.858}, "sites": [["Sr", "4g", 0.1749, 0.6749, 0], ["Ca", "2b", 0, 0, 0.5], ["Ga", "4h", 0.3925, 0.8925, 0.5]], "relaxed_in": "r²SCAN", "before_relaxation": {"source": "a calculated one from the Alexandria database", "space_group": "P4/mbm", "cell": {"a": 8.76, "c": 4.253}, "sites": [["Sr", "4g", 0.1763, 0.6763, 0], ["Ca", "2b", 0, 0, 0.5], ["Ga", "4h", 0.3848, 0.8848, 0.5]]}}, "notes_on_the_results": {"notes": ["DFT reaches this structure both by itself and after a learned potential has taken the relaxation's first steps. No distortion of lower symmetry was looked for, except any that an order of spins or orbitals brings, so the crystal may be unstable against one.", "The crystal's relaxation moved far from the starting structure.", "The magnetic order is undecided, since no order with opposed spins was tried. DFT often gives a metal weak moments that the real one lacks, so this one's may not be real."]}, "run_times": {"relaxation_and_ground_state": ["The learned potential PET-MAD, first guess at the structure, which DFT may not use (10 atoms): 12 s on 4 vCPUs (AMD EPYC).", "r²SCAN single point, 6 runs (10 atoms): from 10 s (90 k-points, light settings) to 30 s (32 k-points, spin-polarised) on 4 vCPUs (Intel Xeon), summing to 2.1 min.", "r²SCAN single point (10 atoms, 252 k-points, spin-polarised): 24 s on 16 vCPUs (Intel Xeon).", "r²SCAN relaxation, 5 runs (10 atoms, spin-polarised): from 18 s (63 k-points, 4 steps) to 30 s (128 k-points, 6 steps) on 16 vCPUs, summing to 1.9 min.", "r²SCAN single point with band energies (10 atoms, 252 k-points, bands at 93 k-points, spin-polarised): 19 s on 16 vCPUs (AMD EPYC).", "Together these used 51 vCPU-minutes."]}}